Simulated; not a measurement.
{"step": "CH3N(C)CHCNC* → CH3N(C)CHC* + CN*", "face": "Co(0001)", "about": "Part of a network of reactions for the thermal atomic layer deposition of Co on itself. The slab was cut from the crystal at rev-vdW-DF2's lattice (a = 2.478, c = 4.003 Å), and is 6.0 Å thick, with its lowest 50% of atoms held. It's a magnet in rev-vdW-DF2, with up to 1.7 μB on an atom, and the learned potentials that proposed its structures take no spin. In rev-vdW-DF2's tests of this slab with Cl, CO and an adatom, a finer k-mesh than the energies' moved an energy of adsorption by up to 0.02 eV (1.2%), a wider cell (where the site was the same) by 0.01 eV (0.7%), and more held layers by 0.02 eV (0.9%), where the percentages are of those energies' mean size. r²SCAN+rVV10 makes the clean slab a stronger magnet than rev-vdW-DF2 does (1.80 μB an atom against 1.67), and can stand apart on it: counted from CH₄ and H₂, it puts a C atom 0.67 eV higher, against at most 0.13 on the pure metals without spin.", "method": "Plane-wave PAW DFT in our DFT code. rev-vdW-DF2 made the structures and vibrations, from starts that learned potentials proposed, and r²SCAN+rVV10, optB88-vdW and RPBE are single points on those structures. optB88-vdW is close kin to rev-vdW-DF2, so their agreement shows little, and RPBE has no dispersion, so it binds large fragments too weakly. A star marks what is adsorbed. Each fragment is alone in its cell on a clean face, where a film that grows is crowded and rough. Energies are electronic, with no zero-point energy unless they say so. The slab is Co64, with its lowest 32 atoms held, in a cell of 0.85 nm² by 22.5 Å, with a dipole correction. Its k-mesh is 2×2 shifted for structures and 3×3 shifted for energies, which are extrapolated from a Gaussian smearing of 0.2 eV. Each energy had a search for lower electronic states. rev-vdW-DF2's also tested for a magnet, and the other methods have spin only where it found one. Wavenumbers are with the slab held still, so by the reduced mass the stretch of a bond to one of its atoms is too low, by up to about half where that atom is much the lighter. Reactants and products are each at their lowest found, and apart, from runs that aren't among those timed here. Atoms count as bonded within 1.22 times the sum of their covalent radii plus 0.1 Å, and hollows of different stacking aren't told apart.", "search": "The learned potential PET-MAD began 18 scans and 40 guesses with the bonds half made, and refined the lowest, which it also tried at 24 other places. Another learned potential climbed from 32 copies of the lowest tops. DFT tried 3 of the lowest paths, and a lower one may exist. Moves between sites and conformers are taken to be faster than the step. One calculator jumped between all these structures, which is the likely cause of any warning on its trajectory's energy.", "known_errors": ["Against 15 barriers of small molecules on Ru, Rh, Ir and NiAl, derived from measurements (three are those of functionals that match molecular beams, one of them RPBE), the mean absolute error was 0.41 eV (46% of the mean size) in rev-vdW-DF2, 0.50 (55%) in r²SCAN+rVV10, 0.35 (39%) in optB88-vdW and 0.16 (18%) in RPBE. On average rev-vdW-DF2 put the 7 from the gas 0.56 eV (77%) too low, the 5 splittings on the surface 0.29 eV (31%) too low and the 3 recombinations 0.28 eV (22%) too high. In rev-vdW-DF2, 29 differences between them of over 0.2 eV (0.87 on average) were 58% off, and 86% had the right sign. So rev-vdW-DF2 missed our pass mark (0.2 eV and 25%, with differences under 50% off and 85% right in sign). RPBE met it. Trends between faces are barely tested. No measured case had a halogen, a precursor or a large ligand, or was on Mo or a silicide.", "A random 162 steps were searched again on PET-MAD alone, about three times as hard and from another seed. In rev-vdW-DF2 its top was over 0.1 eV lower (about 14% of a typical barrier) in 24, and that much higher in 11. Only 10 of the lower ones were converged saddles that lead to the products, and those were at most 0.5 eV lower.", "As a test of the program alone, VASP made r²SCAN+rVV10 single points on the same structures for 1099 steps of smaller fragments without spin. Its barriers differed from our DFT code's by a mean 0.004 eV (0.6% of their mean size), and by at most 0.03."], "outcome": "The top is a saddle that was converged on DFT's forces, with a negative curvature along its mode. DFT relaxations from its two sides gave the structures before and after it. Those could stop at 0.05 eV/Å, so either may be a shelf and no true minimum.", "top_above_the_reactants_eV": {"rev-vdW-DF2": 0.48, "r²SCAN+rVV10": 0.49, "optB88-vdW": 0.51, "RPBE": 0.6, "range": "0.12 eV, 23% of their mean size (0.03 eV without RPBE)"}, "reaction_energy_eV": {"rev-vdW-DF2": -0.48, "r²SCAN+rVV10": -0.55, "optB88-vdW": -0.43, "RPBE": -0.33, "range": "0.22 eV, 49% of their mean size (0.12 eV without RPBE)", "signs": "agree"}, "rates": {"about": "By transition-state theory, at kT/h over the highest in free energy of the top and the two sides, with no tunnelling, diffusion or count of equivalent paths. Where two fragments meet, a constant is per site, and is to be multiplied by both coverages. The adsorbate's atoms vibrate harmonically on a rigid slab, with imaginary modes and those under 50 cm⁻¹ raised to that, which understates the entropy of what is loosely bound.", "°C": [200, 300, 400], "forward": {"rev-vdW-DF2_zero_point_change_to_the_top_eV": -0.07, "rev-vdW-DF2_prefactor_over_the_top_at_300_°C_per_s": "9.7e+12", "log10_rate_constant_per_s": {"rev-vdW-DF2": [8.5, 9.3, 9.9], "r²SCAN+rVV10": [8.4, 9.3, 9.9], "optB88-vdW": [8.1, 9.1, 9.7], "RPBE": [7.3, 8.3, 9.1], "range": [1.2, 1.0, 0.8], "range_without_RPBE": [0.4, 0.2, 0.2]}}, "backward": {"rev-vdW-DF2_zero_point_change_to_the_top_eV": -0.02, "rev-vdW-DF2_prefactor_over_the_top_at_300_°C_per_s": "1.2e+13", "log10_rate_constant_per_s": {"rev-vdW-DF2": [3.0, 4.8, 6.1], "r²SCAN+rVV10": [2.2, 4.1, 5.5], "optB88-vdW": [3.1, 4.9, 6.1], "RPBE": [3.4, 5.1, 6.3], "range": [1.2, 1.0, 0.8], "range_without_RPBE": [0.9, 0.8, 0.6]}}}, "in_rev-vdW-DF2": {"apart": {"CH3N(C)CHCNC*": "C to 3 Co (×2); C to 1 Co", "CH3N(C)CHC*": "C to 3 Co (×2)", "CN*": "C to 3 Co; N to 3 Co"}, "along_the_path": {"before": {"eV_against_the_top_on_the_structures_mesh": -0.3, "parting_N2–C3_Å": 1.42, "bonded": "C to 3 Co (×2); N to 1 Co; C to 2 Co"}, "top": {"eV_against_the_top_on_the_structures_mesh": 0.0, "parting_N2–C3_Å": 1.8, "bonded": "C to 3 Co (×3); N to 1 Co"}, "after": {"eV_against_the_top_on_the_structures_mesh": -0.91, "parting_N2–C3_Å": 3.85, "bonded": "C to 3 Co (×3); N to 3 Co"}}, "at_the_top": {"bonds_to_the_slab_Å": {"C1–Co(s)": [1.82, 2.01, 2.15], "N2–Co(s)": [2.28], "C3–Co(s)": [2.0, 2.02, 2.03], "C7–Co(s)": [1.83, 1.86, 1.95]}, "own_bonds_Å": {"C1–N2": 1.24, "N2–C3": 1.8, "C3–C4": 1.39, "C4–N6": 1.37, "N6–C7": 1.38, "N6–C8": 1.46}, "bader_charge_e": -1.31, "bader_charges_e": {"C1": 0.3, "N2": -1.05, "C3": -0.31, "C4": 0.45, "N6": -1.15, "C7": -0.08, "C8": 0.33}, "work_function_eV": {"clean": 5.21, "with_it": 4.21}, "d_band_centre_of_the_bonded_atoms_when_clean_eV": -1.39, "moment_of_the_cell_μB": {"clean": 106.89, "with_it": 103.64}, "largest_move_of_a_slab_atom_Å": 0.1, "wavenumbers_cm-1": "369i 72 95 101 165 178 240 259 284 304 330 386 418 445 477 572 675 765 983 1048 1091 1161 1243 1292 1380 1428 1441 1450 1609 2943 3018 3054 3098", "structure_Å": "C1 0.00 0.00 1.37; N2 0.73 0.66 2.13; C3 1.53 2.13 1.47; C4 2.11 2.66 2.62; H5 2.10 2.18 3.60; N6 2.75 3.86 2.49; C7 2.72 4.35 1.20; C8 3.62 4.42 3.52; H9 3.19 4.23 4.51; H10 4.63 3.97 3.47; H11 3.71 5.50 3.36; Co(s) -1.02 -0.73 0.05; Co(s) 1.53 -0.72 0.04; Co(s) 0.24 1.52 0.08; Co(s) 2.79 1.43 0.04; Co(s) 1.49 3.57 0.05; Co(s) 4.04 3.61 -0.02; Co(s) 2.74 5.79 0.07"}}, "run_times": ["a search for a fragment's poses with the learned potential PET-MAD (75 atoms): 517 s on 16 vCPUs (AMD EPYC).", "a search for a step's saddles with the learned potential PET-MAD (75 atoms): 902 s on 16 vCPUs (AMD EPYC).", "rev-vdW-DF2 search for a saddle and its ends in our DFT code, with the learned potential PET-MAD choosing the steps, 2 runs (75 atoms): 750 to 1,210 s each on 16 vCPUs (AMD EPYC).", "rev-vdW-DF2 relaxation of a slab in our DFT code (64 atoms): 82 s on 16 vCPUs (Intel Xeon).", "rev-vdW-DF2 single point on a slab in our DFT code, with a search for lower electronic states, 3 runs (64 to 75 atoms): 138 to 294 s each on 16 vCPUs (AMD EPYC, Intel Xeon).", "r²SCAN+rVV10 single point on a slab in our DFT code, with a search for lower electronic states, 2 runs (64 to 75 atoms): 241 to 380 s each on 16 vCPUs (AMD EPYC).", "optB88-vdW single point on a slab in our DFT code, with a search for lower electronic states, 2 runs (64 to 75 atoms): 277 to 300 s each on 16 vCPUs (Intel Xeon).", "RPBE single point on a slab in our DFT code, with a search for lower electronic states, 2 runs (64 to 75 atoms): 124 to 203 s each on 16 vCPUs (AMD EPYC, Intel Xeon).", "searches for saddles and their ends with a learned potential, and not DFT (75 atoms): 22 s on one shared H100.", "rev-vdW-DF2 force constants of an adsorbate by finite differences in our DFT code, 2 runs (75 atoms): 1,561 to 2,348 s each on 16 vCPUs (Intel Xeon)."]}